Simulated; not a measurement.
{"formula": "Ag7AsS6", "space_group": "P2_13", "property": "relaxed structure and ground state", "method": {"name": "LDA", "program": "dft", "in_general": "The crystal is relaxed with density functional theory in a plane-wave PAW code, using LDA, the local density approximation, with spin. DFT starts from a learned potential's guess (PET-MAD or PET-OMat) where that lies near the starting structure, and from the starting structure too where the guess goes far. A few collinear magnetic orders are tried wherever a moment survives, and the relaxation keeps the starting symmetry unless such an order lowers it. All this is at 0 K, for perfectly ordered crystals, without zero-point energy, spin–orbit coupling, a Hubbard U or long-range dispersion forces.", "caveats": ["Its PAW files were made for PBE, and in tests two programs' LDA formation energies typically differed by 0.01 eV per atom, and by 0.02 in oxides."]}, "values": {"volume_Å3_per_atom": 18.99, "density_g_per_cm3": 6.39, "formation_energy_eV_per_atom": -0.066, "band_gap_eV": 0.33, "least_direct_gap_eV": 0.33, "magnetic_order": "none"}, "structure": {"cell": {"a": 10.207}, "sites": [["Ag", "4a", 0.3447, 0.3447, 0.3447], ["Ag", "12b", 0.0126, 0.2825, 0.0062], ["Ag", "12b", 0.0748, 0.902, 0.7365], ["As", "4a", 0.7475, 0.7475, 0.7475], ["S", "4a", 0.2121, 0.2121, 0.2121], ["S", "4a", 0.4777, 0.4777, 0.4777], ["S", "4a", 0.872, 0.872, 0.872], ["S", "12b", 0.1278, 0.1164, 0.8669]], "relaxed_in": "LDA", "starting_structure": "a measured one from the Crystallography Open Database", "before_relaxation": {"space_group": "P2_13", "cell": {"a": 10.475}, "sites": [["Ag", "4a", 0.354, 0.354, 0.354], ["Ag", "12b", 0.009, 0.2733, 0.0185], ["Ag", "12b", 0.0746, 0.9034, 0.7349], ["As", "4a", 0.7527, 0.7527, 0.7527], ["S", "4a", 0.2202, 0.2202, 0.2202], ["S", "4a", 0.4868, 0.4868, 0.4868], ["S", "4a", 0.8736, 0.8736, 0.8736], ["S", "12b", 0.1234, 0.1279, 0.8575]]}}, "measured": ["Measured at an unlisted temperature: a = 10.475 Å (Pertlik, Journal of Solid State Chemistry, 1994; COD 9012202). The relaxed volume is 7.5% smaller. In the measured cell, the relaxed fractional coordinates put every atom within 0.17 Å of its measured place."], "notes_on_the_results": {"notes": ["Relaxed Ag₇AsS₆: space group P2_13, 56 atoms in the primitive cell, 18.99 Å³ per atom, 6.39 g/cm³", "Neighbours: Ag1 has 2 S at 2.34 and 2.35 Å (180° apart) and 3 Ag at 2.87 Å. Ag2 has 4 S (3 at 2.44 to 2.51 and 1 at 3.01 Å) and 4 Ag (1 at 2.87, 1 at 2.90 and 2 at 3.19 Å). Ag3 has 4 S at 2.48 to 2.70 Å and 3 Ag (2 at 2.87 and 1 at 2.90 Å) [AgS₄, with angles of 90 to 136°]. As has 4 S (3 at 2.18 and 1 at 2.20 Å) [AsS₄ tetrahedron]. S1 has 7 Ag (1 at 2.34, 3 at 2.48 and 3 at 3.01 Å). S2 has 7 Ag (1 at 2.35, 3 at 2.47 and 3 at 2.70 Å). S3 and S4 have 1 As at 2.18 to 2.20 Å and 3 Ag at 2.44 to 2.62 Å.", "Formation energy: −0.066 eV per atom, from fcc Ag (space group Fm-3m), grey As (space group R-3m) and orthorhombic S₈ (space group Fddd).", "Magnetism: no moments survive from a start with parallel spins.", "Band gap (LDA): 0.33 eV, direct, at Γ."]}, "run_times": {"this_calculation": ["The learned potential PET-MAD, first guess at the structure, which DFT may not use (56 atoms): 13 s on 4 vCPUs (AMD EPYC).", "LDA single point, 4 runs (56 atoms): from 26 s (3×3×3 k-mesh, spin-polarised, light settings) to 1.8 min (3×3×3 k-mesh, spin-polarised) on 16 vCPUs (AMD EPYC), summing to 3.2 min.", "LDA single point (56 atoms, 3×3×3 k-mesh, light settings): 25 s on 4 vCPUs (AMD EPYC).", "LDA relaxation (56 atoms, 3×3×3 k-mesh, 6 steps): 2.2 min on 16 vCPUs (AMD EPYC).", "LDA single point with band energies, 2 runs (56 atoms, 3×3×3 k-mesh): 53 s (bands at 2 k-points) and 3.0 min (bands at 22 k-points) on 16 vCPUs (Intel Xeon).", "Together these used 2.5 vCPU-hours."]}}